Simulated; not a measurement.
{"formula": "CuUBr6", "space_group": "C2", "property": "effective masses", "method": {"name": "r²SCAN+rVV10 without spin–orbit coupling or phonons, as the bare bands' conductivity masses, averaged over each edge's carriers at 300 K", "program": "The DFT code and BoltzTraP2 26.3.1"}, "notes": ["A carrier's mass is the harmonic mean over directions.", "The distance to the next band is the least at one k-point, among the states within 0.1 eV of the edge.", "A density-of-states mass is that of one band with both spins which would hold as many carriers.", "The moments are held in their order, which a real crystal may have lost at 300 K. Another order, even of nearly the same energy, can halve or double a heavy mass.", "In reality an actinide's 5f bands are much changed by spin–orbit coupling and by correlation, which are left out, so the figures for any edge that is made of them are only a rough guide.", "Coordinates of k are in the reciprocal axes of the conventional cell.", "The remaining notes are on the crystal's structure and ground state.", "A partly filled 5f shell has several states in r²SCAN, and a calculation can end in one that is up to 0.1 eV per atom above the lowest, with another gap and another ranking of the magnetic orders.", "The ground state's moments on uranium are the spins alone, without the orbital moments that spin–orbit coupling brings. The real moments on uranium, and their order, may be quite different, or they may vanish.", "r²SCAN puts the filled 5f levels of uranium too high and the empty ones too low, so the real gap may be much wider than r²SCAN's, as it was by 1.5 to 2 eV in our tests of three dioxides.", "r²SCAN+rVV10 can choose the wrong magnetic order, or give one to a crystal that really has none."], "caution": "Some of these results are doubtful; see the notes after them.", "structure": {"cell": {"a": 6.654, "b": 11.816, "c": 6.425, "beta": 101.52}, "sites": [["Cu", "2a", 0, 0, 0], ["U", "2b", 0, 0.0908, 0.5], ["Br", "4c", 0.2029, 0.9236, 0.7577], ["Br", "4c", 0.2123, 0.2494, 0.7404], ["Br", "4c", 0.2168, 0.5911, 0.7501]], "relaxed_in": "r²SCAN+rVV10", "starting_structure": "a guess, made by putting other elements into another crystal's structure, and relaxing or resizing it with learned potentials"}, "values": {"electron_mass_mₑ": 7.3, "electron_masses_by_direction_mₑ": {"at 11° from the normal to the ab plane": 4.3, "along b": 7.4, "at 11° from a": 21}, "electron_density_of_states_mass_mₑ": 5.4, "effective_density_of_conduction_states_at_300_K_per_cm3": 3.2e+20, "conduction_bottom_at": "zone-boundary point k = (0, 0, 0.5)", "distance_to_the_next_conduction_band_of_its_spin_eV": 0.0, "distance_to_the_conduction_bottom_of_the_other_spin_eV": 0.49, "hole_mass_mₑ": 15, "hole_masses_by_direction_mₑ": {"at 14° from [101]": 10, "along b": 17, "at 12° from [10−1]": 24}, "hole_density_of_states_mass_mₑ": 7.1, "effective_density_of_valence_states_at_300_K_per_cm3": 4.8e+20, "valence_top_at": "zone-boundary point k = (0, 0, 0.5)", "distance_to_the_next_valence_band_of_its_spin_eV": 0.35, "distance_to_the_valence_top_of_the_other_spin_eV": 0.05}, "ground_state": {"method": "r²SCAN+rVV10", "program": "dft", "energy_above_hull_meV_per_atom": 0, "magnetic_order": "ferromagnetic", "kind_of_order_is_decided_in_this_method": false}, "notes_on_the_results": {"notes": ["The gap of these bands, 0.85 eV, is well under HSE06's, 1.84, so their edges may be other states than the real ones, or have other shapes.", "The remaining notes are on the crystal's structure and ground state.", "The crystal's relaxation moved far from the starting structure.", "The magnetic order is undecided, since the lowest states are too close to rank with confidence."], "on_the_method": {"known_error": "We have no test on magnets or on bands as narrow as its electrons' and holes', whose masses depend strongly on the functional, and whose real carriers often hop as small polarons."}}, "run_times": {"this_property": ["r²SCAN+rVV10 single point with band energies, 5 runs (8 atoms, 180 k-points, spin-polarised): from 38 s (bands at 287 k-points) to 54 s (bands at 320 k-points) on 16 vCPUs (Intel Xeon), summing to 3.8 min.", "BoltzTraP2, band interpolation and Boltzmann transport (8 atoms, 11 bands, 419 irreducible k-points): 10 s on 4 vCPUs (AMD EPYC).", "Together these used 61 vCPU-minutes."]}}